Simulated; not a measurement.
{"formula": "Y4Cu7O16", "space_group": "P-1", "property": "vacancy", "of": {"defect": "Y vacancy", "site": ["Y", "2i", 0.1545, 0.8188, 0.2149], "charge": 0}, "method": {"name": "r²SCAN supercell, relaxed in a fixed cell", "program": "dft", "known_error": "In 25 pure metals the vacancy's energy was 0.3 eV from the measured one on average and up to 1.1 eV off, and five vacancies other than O's in compounds with a gap were 0.2 to 1.1 eV too low; no alloy or metallic compound was checked, and of magnetic compounds only two oxides, whose O vacancies were 0.3 and 0.9 eV too high."}, "notes": ["It is in a ferrimagnetic supercell of 108 atoms that repeats every 11.1 Å.", "In the compound the chemical potential of Y is at most its element's, and wherever it is lower, the vacancy costs less by as much.", "Only the neutral defect was calculated, though in a crystal with a gap a charged one may cost less.", "An element's sites are numbered in the order in which the structure lists them.", "The remaining notes are on the crystal's structure and ground state.", "r²SCAN can choose the wrong magnetic order, or give one to a crystal that really has none."], "caution": "Some of these results are doubtful; see the notes after them.", "values": {"formation_energy_with_its_atom_put_in_its_element_eV": 12.17, "the_same_with_no_atom_moved_eV": 13.1, "element_as": "hcp Y (space group P6_3/mmc, ferromagnetic in r²SCAN, unlike the real metal; the moments lower that metal by about 40 meV per Y atom)", "change_of_net_moment_muB": 1.0}, "structure": {"cell": {"a": 6.132, "b": 10.005, "c": 10.171, "alpha": 101.65, "beta": 97.11, "gamma": 97.13}, "sites": [["Y", "2i", 0.1052, 0.686, 0.5345], ["Y", "2i", 0.1545, 0.8188, 0.2149], ["Y", "2i", 0.3468, 0.1933, 0.2807], ["Y", "2i", 0.4117, 0.3053, 0.973], ["Cu", "1a", 0, 0, 0], ["Cu", "1b", 0, 0, 0.5], ["Cu", "1c", 0, 0.5, 0], ["Cu", "1f", 0.5, 0, 0.5], ["Cu", "2i", 0.136, 0.7468, 0.8739], ["Cu", "2i", 0.2476, 0.4994, 0.7495], ["Cu", "2i", 0.2603, 0.5021, 0.2571], ["Cu", "2i", 0.266, 0.9972, 0.7623], ["Cu", "2i", 0.3631, 0.2453, 0.6217], ["O", "2i", 0.0196, 0.4893, 0.3513], ["O", "2i", 0.0605, 0.8378, 0.7411], ["O", "2i", 0.0691, 0.1742, 0.6091], ["O", "2i", 0.1129, 0.3897, 0.8545], ["O", "2i", 0.1531, 0.105, 0.9006], ["O", "2i", 0.1711, 0.3266, 0.1466], ["O", "2i", 0.2073, 0.6645, 0.0149], ["O", "2i", 0.2333, 0.0141, 0.4027], ["O", "2i", 0.2397, 0.9961, 0.1212], ["O", "2i", 0.2722, 0.3175, 0.481], ["O", "2i", 0.3339, 0.6822, 0.3573], ["O", "2i", 0.3621, 0.8983, 0.6121], ["O", "2i", 0.3807, 0.6102, 0.6534], ["O", "2i", 0.4253, 0.8152, 0.8903], ["O", "2i", 0.4526, 0.1613, 0.7639], ["O", "2i", 0.4877, 0.5161, 0.1526]], "relaxed_in": "r²SCAN", "starting_structure": "a calculated one from the Materials Project"}, "ground_state": {"method": "r²SCAN", "program": "dft", "energy_above_hull_meV_per_atom": 57, "magnetic_order": "ferrimagnetic"}, "notes_on_the_results": {"notes": ["Those differ slightly, which adds to the error of any difference between the runs, and can by itself fail a check.", "Of the sites that DFT relaxed, the cheapest is Y2.", "Relaxing moves the nearest atoms: 8 O by 0.05 to 0.24 Å outwards.", "The crystal's gap in r²SCAN is 0.13 eV, and the vacancy leaves no level deep in it, and no free electrons or holes.", "A learned potential (PET-OMat) gave DFT its first guesses. It also pushed the atoms around this vacancy to look for other minima, and the lowest that it reached in that way led DFT to a higher form. 24 further starting structures for DFT, on three of the sites, had a new bond between two of the vacancy's anions, or one anion moved into the empty site. Those gave no clearly lower form. Also relaxed: Y2 from a pushed guess, 0.07 eV higher (its largest move is O's 0.68 Å, its shortest new contact is O–O at 1.41 Å and its highest filled level lies about 0.0 eV above the valence band); Y4 from a starting structure with bonded anions, 0.18 eV higher (its largest move is Cu's 2.68 Å and its shortest new contact is O–O at 1.41 Å); Y4 from its first guess, 0.23 eV higher (its largest move is O's 0.24 Å); Y4 from a pushed guess, 0.43 eV higher; Y1 from its first guess, 0.43 eV higher; Y4 from a starting structure with bonded anions, 0.69 eV higher; Y1 from a pushed guess, 0.74 eV higher; Y1 from a starting structure with an anion in the empty site, 1.01 eV higher; Y1 from a starting structure with bonded anions, 1.01 eV higher; Y3, 1.09 eV higher; Y2 from a starting structure with an anion in the empty site, 1.33 eV higher; Y2 from a starting structure with bonded anions, 1.45 eV higher; and 7 more.", "The remaining notes are on the crystal's structure and ground state.", "Without a U, the gap in r²SCAN of a compound with moments on an open d shell can be several times too narrow."]}, "run_times": {"this_property": ["The learned potential PET-OMat, relaxations of a supercell with a vacancy (107 atoms, 4 defect positions): 2.7 min on 16 vCPUs (AMD EPYC).", "r²SCAN relaxation in a fixed cell, 34 runs (8 k-points, spin-polarised): from 2.2 min (108 atoms, 5 steps) to 21 min (107 atoms, 24 steps) on 16 vCPUs (Intel Xeon), summing to 4.2 h.", "r²SCAN single point, 60 runs (spin-polarised): from 23 s (54 atoms, 16 k-points) to 7.5 min (107 atoms, 45 k-points) on 16 vCPUs (Intel Xeon), summing to 2.3 h.", "r²SCAN single point (107 atoms, 8 k-points, spin-polarised): 8.7 min on 16 vCPUs (Intel Xeon).", "Together these used 108 vCPU-hours.", "Its runs, timed or not, include those on the perfect crystal, but not any shared ones behind its element's energy."]}}